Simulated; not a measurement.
{"formula": "ScCu2Ga", "space_group": "P6_3/mmc", "property": "orbital make-up of the electronic states", "method": {"name": "r²SCAN, with Löwdin's projections of the states", "program": "our DFT code", "known_error": "In our tests on 61 crystals, our DFT code and VASP agreed within 0.05 eV on a centre and 1 point on a share nine times in ten, but another choice of orbitals often changes a share by 10 to 60% of itself, and typically moves a centre by 0.1 eV, or by 0.3 for an early metal's d and 0.7 for a metal's p."}, "notes": ["Our DFT code projects the states on free atoms' orbitals, made orthogonal by Löwdin's method, and our own script averages over energy, so counts and shares are approximate.", "A shell's centre is the mean energy of the middle 80% of its filled states, over all its element's atoms, and its marks are the means around their 10% and 90% points. Its count includes its share of the bonds, so a formally empty shell has one too.", "Energies are from the Fermi level, and states are counted down to −12 eV, or −17 for Sc 3d, Ga 4s and Ga 4p. A shell may have gaps between its marks, so its centre is a mean and needn't be a level. Weight in a distant band can pull a mark far out, and the centre too.", "Densities of states are of both spins, and are converged to about 5%, except beside narrow peaks and in dips. Those at the Fermi level are averaged over about 0.1 eV, so beside a steep edge they take in its tail.", "The rest of the states lies in shells that aren't named, such as most elements' outer s, or in no orbital, as between the atoms. Most metals' empty p shells aren't projected on, so their neighbours' counts and shares take in part of that weight.", "The d shell of Sc is wide enough to take in part of the neighbours' states, so its weight in the filled states and at the Fermi level can be too high."], "structure": {"cell": {"a": 4.169, "c": 8.024}, "sites": [["Sc", "2c", "1/3", "2/3", 0.25], ["Cu", "4f", "1/3", "2/3", 0.5866], ["Ga", "2a", 0, 0, 0]], "relaxed_in": "r²SCAN", "starting_structure": "a calculated one from the Alexandria database"}, "values": {"filled_shells": {"Sc 3d": {"electrons_per_atom": 1.9, "centre_eV": -2.18, "lower_mark_eV": -5.6, "upper_mark_eV": -0.2}, "Cu 3d": {"electrons_per_atom": 9.7, "centre_eV": -3.54, "lower_mark_eV": -4.4, "upper_mark_eV": -2.7}, "Ga 4s": {"electrons_per_atom": 1.3, "centre_eV": -6.92, "lower_mark_eV": -8.9, "upper_mark_eV": -2.2}, "Ga 4p": {"electrons_per_atom": 2.9, "centre_eV": -2.97, "lower_mark_eV": -5.9, "upper_mark_eV": -0.6}}, "states_at_the_fermi_level_per_eV_per_atom": 0.53, "mean_states_per_eV_per_atom_in_ranges_from_the_fermi_level": {"−1.5 to 0 eV": 0.47, "−0.3 to 0 eV": 0.4, "0 to 0.3 eV": 0.49, "0 to 1.5 eV": 0.34}, "shares_at_the_fermi_level_percent": {"Sc 3d": 49, "Ga 4p": 24, "Cu 3d": 13, "Ga 4s": 1, "the rest": 13}, "states_at_the_fermi_level_per_eV_per_atom_of_its_element": {"Sc 3d": 1.04, "Cu 3d": 0.14, "Ga 4s": 0.019, "Ga 4p": 0.52}}, "ground_state": {"method": "r²SCAN", "program": "our DFT code", "energy_above_hull_meV_per_atom": 18, "magnetic_order": "none"}, "notes_on_the_results": {"notes": ["Within 1.5 eV of the Fermi level the density of states, per eV and atom and averaged over about 0.1 eV, is highest (0.56) at −0.95 eV. Within 1.5 eV of the Fermi level it is lowest (0.20) at +1.30 eV."]}, "run_times": {"this_property": ["Our DFT code, r²SCAN single point with density of states (8 atoms, 500 k-points, 2,592-point k-mesh for the density of states): 40 s on 4 vCPUs (AMD EPYC)."]}}